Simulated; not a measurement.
{"formula": "CaB2O(OH)6·2H2O", "space_group": "P-1", "property": "pair of antisites", "of": {"defect": "B and Ca on each other's sites", "ends_as": "another defect, in which an exchanged atom lies far from the site that it was given", "charge": 0}, "method": {"name": "r²SCAN+rVV10 supercell, relaxed in a fixed cell", "program": "dft", "known_error": "It wasn't checked against measurement; in our tests larger cells changed it by up to 0.52 eV, and may change it by more where the two atoms aren't neighbours or leave their sites."}, "notes": ["Two nearby atoms of unlike elements, from among B and Ca, were exchanged in a supercell of 132 atoms that repeats every 8.9 Å, and all atoms were relaxed in the fixed cell.", "Only the neutral defect was calculated, though in a crystal with a gap a charged one may cost less.", "An element's sites are numbered in the order in which the structure lists them.", "The remaining notes are on the crystal's structure and ground state.", "The gap in r²SCAN+rVV10 is typically 20 to 30% too narrow, by our tests."], "structure": {"cell": {"a": 6.451, "b": 7.709, "c": 8, "alpha": 68.81, "beta": 68.27, "gamma": 74.08}, "sites": [["Ca", "2i", 0.0952, 0.501, 0.2366], ["H", "2i", 0.0873, 0.1766, 0.6062], ["H", "2i", 0.1525, 0.7513, 0.4205], ["H", "2i", 0.2106, 0.1952, 0.0451], ["H", "2i", 0.1781, 0.8999, 0.0422], ["H", "2i", 0.2625, 0.9954, 0.2731], ["H", "2i", 0.3063, 0.934, 0.4763], ["H", "2i", 0.3805, 0.982, 0.6937], ["H", "2i", 0.4078, 0.2663, 0.7043], ["H", "2i", 0.3975, 0.4197, 0.4464], ["H", "2i", 0.5083, 0.3243, 0.9939], ["B", "2i", 0.1244, 0.8219, 0.8435], ["B", "2i", 0.3499, 0.4991, 0.7926], ["O", "2i", 0.0138, 0.7068, 0.4422], ["O", "2i", 0.1186, 0.0944, 0.1175], ["O", "2i", 0.1522, 0.6461, 0.8058], ["O", "2i", 0.2061, 0.784, 0.006], ["O", "2i", 0.2412, 0.9692, 0.6814], ["O", "2i", 0.3016, 0.3845, 0.6995], ["O", "2i", 0.3557, 0.3832, 0.9857], ["O", "2i", 0.3619, 0.9123, 0.3503], ["O", "2i", 0.4319, 0.4363, 0.3124]], "relaxed_in": "r²SCAN+rVV10", "starting_structure": "a measured one from the Crystallography Open Database"}, "values": {"energy_to_exchange_two_nearby_atoms_eV": 3.24}, "ground_state": {"method": "r²SCAN+rVV10", "program": "dft", "energy_above_hull_meV_per_atom": 0, "magnetic_order": "none"}, "notes_on_the_results": {"notes": ["The cheapest pair is B1–Ca (3.20 Å), whose exchange takes 3.24 eV.", "The exchanged Ca ends 1.2 Å and the exchanged B ends 1.1 Å from the site that it was given, so the energy is that of what the swap turns into, and not of a plain pair of antisites. The distances that shorten by 0.4 Å or more, to under 3.6 Å, are 4 B–O from 2.39 to 1.48 Å, 1 H–O from 1.67 to 0.99 Å, 1 Ca–O from 3.77 to 2.50 Å, 1 Ca–O from 3.46 to 2.60 Å, 1 B–Ca from 4.04 to 3.01 Å, 1 Ca–H from 3.95 to 2.84 Å and 127 more, which may include new bonds. In all, 1 B, 4 H, 1 Ca and 4 O move by 0.6 to 2.1 Å.", "The crystal's gap in r²SCAN+rVV10 is 5.89 eV, and the swap leaves no level deep in it, and no free electrons or holes. Its filled levels lie up to about 0.3 eV above the valence band.", "A learned potential (PET-OMat) gave DFT its first guesses, and found no other low minimum by pushing the atoms around this pair, leaving aside any in which it goes back. Also relaxed: B2–Ca (2.97 Å), 0.74 eV higher. Further pairs were relaxed only with that potential, which puts B1–Ca (3.52 Å) higher, though it can misrank them, but can't rule out B2–Ca (3.32 Å)."]}, "run_times": {"this_property": ["The learned potential PET-OMat, relaxations of a supercell with an antisite pair (132 atoms, 4 defect positions): 8.2 min on 16 vCPUs (AMD EPYC).", "r²SCAN+rVV10 relaxation in a fixed cell, 3 runs (132 atoms, 8 k-points): from 35 s (6 steps) to 45 s (16 steps) on 16 vCPUs (AMD EPYC), summing to 1.9 min.", "r²SCAN+rVV10 single point, 7 runs: from 6 s (44 atoms, 24 k-points) to 36 s (132 atoms, 8 k-points, spin-polarised) on 16 vCPUs (AMD EPYC), summing to 3.0 min.", "Together these used 3.5 vCPU-hours.", "Its runs, timed or not, include those on the perfect crystal."]}}